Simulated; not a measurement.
{"defect": "a dangling bond on Si, backed by two Si and one O", "passivant": "Cl", "place": "0.6 Å into the Si from interface 2, the lower (001) face of Si under HfSiO₄", "stack": "HfSiO₄ on Si(001)", "series": ["one dangling bond's passivants (at H120, a dangling bond on Si, backed by two Si and one O) in a stack of HfSiO₄ on Si(001), by the passivant", "Cl on the dangling bonds in a stack of HfSiO₄ on Si(001)"], "model": "The clean cell has 234 atoms and is 10.9 × 10.9 Å in the plane. It repeats 17 Å of Si and 16 Å of amorphous HfSiO₄, with no vacuum. The cell is a periodic stack of 17 Å of Si(001), at its own r²SCAN lattice in the plane, and 16 Å of amorphous HfSiO₄, of about 5.5 g/cm³. The channel's two faces have 24 Si–O and 4 Si–H bonds, and 2 Si–Si between their own atoms. The film has just enough oxygen to close every shell. The learned potentials NEP89 and PET-MAD melted the film and cooled it over about 160 ps, with restraints that kept the faces' chosen bonds, the layers and a small dipole, and kept it from crystallising. It was chosen from several such quenches for a clean gap and a weak field in the channel, in r²SCAN. r²SCAN made and undid 24 defects in it, to let it settle, and relaxed its atoms and its period. A real interface has many local structures, and this is only one model.", "method": "Plane-wave PAW DFT in our DFT code, with waves that fade out about a cutoff of 510 eV and end at 561, the one k-point (¼, ¼, ¼) and 0.01 eV of Gaussian smearing. The meta-GGA r²SCAN and the screened hybrid HSE06 each relaxed all the atoms, at a fixed lattice. The learned potential PET-MAD, which knows no charge, relaxed 11 starts of the bare defect and 40 with the passivant, and proposed their forms. Rough neutral single points, and then the relaxed states' orbitals, suggested which charges could be stable with the Fermi level between about -1.6 and 2.6 eV on HSE06's scale below. No charge past ±4 was tried, nor past ±2 in a cell that differs from the clean one only by an O atom or an added H. r²SCAN relaxed the likeliest forms, and any that were built by rule, with the charge +1, 0 or −1 when bare and 0 with the passivant. In each charge that the passivated one held, it also relaxed any new form among the lowest two that another learned potential found from those forms and 32 or more distortions. For the passivated defect that search had two rounds, whose starts and forms are counted together, repeats included. The second had more and other distortions, and handed up to twice as many forms to r²SCAN. HSE06 relaxed the lowest of them, and further starts. Each charge's lowest state was then solved again with a free spin and a search for lower electronic states. A charge counts only if it stays at the defect, and its periodic images are removed by this study's own solution of Komsa and Pasquarello's model for layered dielectrics. The single points are only of the charges that HSE06 holds. So small a cell can't show a shallow level. A layer's band edges are calculated apart, in the same functional on a k-mesh, and lined up by the potential at its inner atoms. They are the bulk material's, and lack a thin layer's confinement, though a monolayer's are those of the lone sheet. A crystal's have r²SCAN's shift from spin–orbit coupling, which nothing else has, and a glass's lie in the tails of its bands. No energy has vibrations or temperature.", "known_errors": "Against 10 measured activation energies of H₂'s reaction with dangling bonds and of the H's loss, with zero-point terms, HSE06 was 0.35 eV off on average (16% of their size). That missed our marks, but beat predicting no change between like cases. The others' mean misses were: HISS 0.36 eV (17%), r²SCAN 0.39 eV (18%). At the Si and Ge of a channel, its barriers counted from H₂ in the gas were on average 0.33 eV too low (21%), and its energies to free an H atom 0.48 eV too high (18%). Some of the measured barriers count from H₂ dissolved in the oxide, which could move that first error by 0.1 eV (6%) either way. Those are all in Si, SiGe, SiC or SiO₂, and no other material's, passivant's or step's energy was checked. r²SCAN's anharmonic X–H stretches were on average 2.6% from 12 measured ones, some of them on free surfaces. That failed our check, as it did no better between like cases than predicting no change. Against 10 measured levels of dangling bonds at Si and SiC under SiO₂, HSE06 was 0.58 eV off on average (28% of the gap). That failed our check, as it did no better between like cases than predicting no change. On Si its +1/0 levels were on average 0.31 eV too low (28%), and its 0/−1 levels 0.13 eV too high (12%). On SiC those of a C adatom over a second-layer C, which may not be the measured centre, were 2.01 eV too high (62%). Against 46 measured levels of main-group defects in bulk crystals, placed in the middle of such stacks' channels, HSE06 gave a value for 43, and was 0.13 eV off on average (7% of the gap). That missed our marks, but beat predicting no change between like cases. Against 24 measured levels of transition metals placed likewise, HSE06 was 0.18 eV off on average (13% of the gap). That passed our check. Against 9 measured levels in insulators, which are less surely assigned, HSE06 gave a value for 7, and was 0.54 eV off on average (8% of the insulator's calculated gap), mostly too low. That missed our marks, but beat predicting no change between like cases. Against 36 measured valence offsets at insulators, HSE06 was 0.73 eV off on average (36% of their size), mostly too low. That missed our marks, but beat predicting no change between like cases. HSE06's isotropic hyperfine couplings were a median of 22% from 9 measured ones. That missed our marks, but beat predicting no change between like cases. A 4×4 k-mesh moved r²SCAN's formation energies of seven defects by up to 0.03 eV (about 1%) in a stack on Si that is 12 Å wide, and a Si vacancy's by 0.18 eV (about 5%) in one of 11 Å. The search for forms had one round unless the method says two, and it can miss a lower one, above all in a glass. After one round, a harder search put some charge over 0.1 eV lower in r²SCAN in 18 of 70 random defects, by 0.55 eV on average (19% of those formation energies) and up to 1.3. After two, a third round did so in 8 of 50 others, by 0.47 eV on average (23% of those formation energies) and up to 1.0. A state with fewer than two unpaired electrons had our DFT code's light search for lower electronic states, and its standard one lowered none of 180 such states. In 139 defects, VASP's r²SCAN levels on the same structures differed by 0.02 eV on average (0.8% of the first layer's HSE06 gap). In 73 cases drawn at random, a wider search from another seed found a passivated form over 0.1 eV lower in r²SCAN for 21, by up to 3.44 eV (74% of its binding energy). In 69 cases, VASP's r²SCAN binding energy on the same structures differed by 0.03 eV on average (0.5%).", "notes": ["The stack was built round an H atom at this site, so a larger passivant may have less room than one that was there as the insulator grew.", "In each charge the search preferred forms in which the passivant stays as a cap on that atom. One with other bonds can be lower.", "Bare: In r²SCAN charge −1 lies 1.27 eV lower, by its relaxation alone, once the defect has moved to a site nearby, which isn't counted here.", "Bare: At a level outside the gap of Si, one of the two charges would in time give its carrier to those bands. It stays at the defect here, since this thin cell's gap is wider or its own atoms hold it.", "With the passivant: No other charge was run, as no form had an orbital at the defect that could take one in that range. This cell can't show a shallow level."], "conventions": "Edges, levels and orbitals count from each functional's own valence edge of Si, where that layer comes nearest to the bare defect. A built-in field makes that edge vary with depth, which moves any energy that changes the charge. A binding energy is what it takes to remove the passivant, and a reaction energy is negative where passivation gives energy off. An energy at an edge or at mid-gap has the Fermi level there in Si, and each defect in its lowest held charge. Atoms keep their numbers in the clean stack, added ones follow those, and z runs across the layers. Each near atom is at its periodic image nearest the defect, so a bond may cross the cell's edge. An IAO charge is an atom's charge in our DFT code's intrinsic atomic orbitals.", "band_edges_eV": {"HSE06": {"Si": {"valence": 0.0, "conduction": 1.13}, "amorphous HfSiO₄": {"valence": -3.33, "conduction": 2.57}}, "HISS": {"Si": {"valence": 0.0, "conduction": 1.41}, "amorphous HfSiO₄": {"valence": -3.78, "conduction": 2.96}}, "TASK": {"Si": {"valence": 0.0, "conduction": 1.0}, "amorphous HfSiO₄": {"valence": -3.08, "conduction": 2.63}}, "r²SCAN": {"Si": {"valence": 0.0, "conduction": 0.76}, "amorphous HfSiO₄": {"valence": -2.79, "conduction": 1.96}}, "G₀W₀ from HSE06, in the bulk crystal, on HSE06's scale, with no like correction to the defect's levels": {"known_error": "G₀W₀'s edges aren't shown to be better than the hybrids'. It has no vertex terms or vibrations, its gap of Si is 1.41 eV, or 26% over the 1.12 measured at room temperature, and a start from r²SCAN made seven crystals' gaps 6 to 15% narrower.", "Si": {"valence": -0.55, "conduction": 0.86}}}, "binding_energy_eV": {"against a free Cl atom": {"with both in charge 0": {"HSE06": 3.62, "HISS": 3.69, "r²SCAN": 3.74}, "at the valence edge": {"HSE06": 3.25, "HISS": 3.21, "r²SCAN": 3.65}, "at mid-gap": {"HSE06": 3.62, "HISS": 3.69, "r²SCAN": 3.74}, "at the conduction edge": {"HSE06": 3.62, "HISS": 3.69, "r²SCAN": 3.74}}}, "reaction_energy_at_mid-gap_eV": {"exchanging atoms with Cl₂ molecules": {"HSE06": -2.31, "HISS": -2.48, "r²SCAN": -2.45}, "from HCl, giving off 1/2 H₂": {"HSE06": -1.33, "HISS": -1.46, "r²SCAN": -1.48}}, "effect on the gap of Si": {"bare, it has a deep level in the gap; with the passivant, it is neutral across the gap": ["HSE06", "HISS", "r²SCAN"]}, "lowest_held_charges_as_the_Fermi_level_rises_through_that_gap": {"bare": {"HSE06": ["+1", "0"], "HISS": ["+1", "0"], "TASK": ["+1", "0"], "r²SCAN": ["+1", "0"]}, "passivated": {"HSE06": ["0"], "HISS": ["0"], "r²SCAN": ["0"]}}, "charge_transition_levels_eV": {"bare": {"+1/0": {"HSE06": 0.37, "HISS": 0.48, "TASK": 0.12, "r²SCAN": 0.09}, "0/−1": {"HSE06": 1.14, "HISS": 1.45, "TASK": 1.12, "r²SCAN": 0.89}}, "passivated": "No deep level was found."}, "agreement_of_the_functionals": {"spread_of_the_binding_energy_at_mid-gap": "0.12 eV, or 3% of HSE06's binding energy", "all_give_the_reaction_with_the_elements_one_sign": true, "all_give_one_effect_on_the_gap": true}, "bare_at_mid-gap_in_HSE06": [{"charge": "0", "net_spin_moment_mu_B": 1, "atoms": [{"atom": "Si2", "bonds_angstrom": {"O117": 1.652, "Si9": 2.321, "Si10": 2.326}, "bond_angles_degrees": [105.7, 106.3, 115.7], "iao_charge": 0.51, "iao_charge_in_the_clean_stack": 0.67}], "largest_move_of_a_host_atom_angstrom": {"within 5 Å": 0.26, "beyond": 0.12}, "hirshfeld_spins": {"Si2": 0.55}, "hyperfine_couplings_MHz": [{"atom": "Si2", "isotope": "Si-29", "isotropic": -427.2, "principal_values": [-559.9, -362.3, -359.4]}, {"atom": "Si10", "isotope": "Si-29", "isotropic": -40.1, "principal_values": [-53.1, -34.9, -32.3]}, {"atom": "Si9", "isotope": "Si-29", "isotropic": -35.3, "principal_values": [-48.6, -29.6, -27.7]}, {"atom": "O117", "isotope": "O-17", "isotropic": -30.6, "principal_values": [-44.6, -24.0, -23.3]}], "localised_orbitals": [{"eV": -0.06, "spin": "up", "filling": 1.0, "share_on_the_near_atoms": 0.77, "largest_shares": {"Si2": 0.39, "Si9": 0.08, "Si10": 0.07}}], "included_correction_for_periodic_images_eV": 0.0}], "passivated_in_HSE06": [{"charge": "0", "net_spin_moment_mu_B": 0, "atoms": [{"atom": "Cl235", "bonds_angstrom": {"Si2": 2.081}, "iao_charge": -0.28}, {"atom": "Si2", "bonds_angstrom": {"O117": 1.637, "Cl235": 2.081, "Si10": 2.287, "Si9": 2.3}, "bond_angles_degrees": [94.2, 107.1, 108.3, 109.9, 113.8, 123.3], "iao_charge": 0.82, "iao_charge_in_the_clean_stack": 0.67}], "new_bonds_angstrom": {"Si2–Cl235": 2.08}, "largest_move_of_a_host_atom_angstrom": {"within 5 Å": 0.34, "beyond": 0.15}, "included_correction_for_periodic_images_eV": 0.0, "near_atoms_angstrom": {"Si2": [-0.7, 0.51, 0.58], "Cl235": [0.7, -0.51, -0.58], "O117": [-1.72, 1.45, -0.28], "Si10": [0.87, 1.81, 1.62], "Si9": [-1.98, -1.05, 1.69], "O210": [-0.11, -2.03, -2.76], "O148": [0.67, 0.76, -3.33], "Si21": [2.21, 0.25, 2.75], "Si18": [-0.52, -2.46, 2.83], "Si7": [1.81, 3.33, 0.01], "Si228": [0.61, -0.86, -3.66], "Si3": [-2.71, 2.74, 0.06], "O125": [2.21, 2.84, -1.5], "Si13": [3.48, -1.21, 1.34], "Si5": [2.62, -3.1, 0.02], "O123": [2.12, -3.15, -1.52], "Si1": [-3.51, -2.1, 0.26], "Si20": [-0.51, 3.05, 3.05], "Si17": [-3.32, 0.41, 2.9]}}], "run_times": ["r²SCAN relaxation in our DFT code, 11 runs (233 to 234 atoms): 97 to 371 s each on 16 vCPUs (AMD EPYC, Intel Xeon).", "search of the defect's forms with the learned potential PET-MAD, 3 runs (233 to 234 atoms): 153 to 333 s each on 16 vCPUs (AMD EPYC, Intel Xeon).", "r²SCAN single point with a search for lower states in our DFT code, 4 runs (233 to 234 atoms): 191 to 677 s each on 16 vCPUs (AMD EPYC, Intel Xeon).", "r²SCAN rough single points on the proposed forms in our DFT code, 3 runs (233 to 234 atoms): 77 to 223 s each on 16 vCPUs (AMD EPYC, AMD EPYC 9755, Intel Xeon).", "HSE06 relaxation in our DFT code (234 atoms): 419 s on 16 vCPUs (AMD EPYC).", "HSE06 single point with a search for lower states in our DFT code, 4 runs (233 to 234 atoms): 40 to 49 s each on one H200.", "HSE06 relaxation in our DFT code, 3 runs (233 atoms): 18 to 22 s each on one H200.", "HISS single point with a search for lower states in our DFT code, 3 runs (233 atoms): 57 to 66 s each on one H200.", "HISS single point with a search for lower states in our DFT code, 2 runs (234 atoms): 67 to 94 s each on one H100.", "TASK single point with a search for lower states in our DFT code, 4 runs (233 to 234 atoms): 207 to 873 s each on 16 vCPUs (AMD EPYC, Intel Xeon).", "r²SCAN relaxation in our DFT code, 3 runs (234 atoms): 12 to 13 s each on one H100.", "relaxations with a learned potential, and not DFT, 2 runs (234 atoms): 5 to 6 s each on one shared H100.", "r²SCAN single point with a search for lower states in our DFT code (234 atoms): 16 s on one H100.", "HSE06 relaxation in our DFT code (234 atoms): 18 s on one H100.", "HSE06 single point with a search for lower states in our DFT code (234 atoms): 49 s on one H100."]}